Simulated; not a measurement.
{"formula": "Ti2Mn12P7", "space_group": "P-6", "property": "electric field gradients and quadrupole couplings", "method": {"name": "r²SCAN", "program": "dft", "known_error": "In our tests on 74 crystals, none a known magnet or with a U, 83 quadrupole couplings lay typically 10% from the measured ones, but small ones can be far off, and in four salts with nearly degenerate d orbitals Fe's Mössbauer splittings were mostly 1.6 to 3 times too large."}, "notes": ["The gradients are for atoms at rest. Vzz is the tensor's principal value of largest size. A coupling is the size of eQVzz/h, for the isotope's tabulated quadrupole moment Q (Stone, IAEA, INDC(NDS)-0833, 2021). A site's number counts its element's sites in the structure's order.", "The remaining notes are on the crystal's structure and ground state.", "r²SCAN can give a metal moments that are too large, or that the real one lacks, and can choose the wrong order.", "r²SCAN's large moments on Mn made several metals' volumes over 5% too large in our tests."], "caution": "The crystal's structure or ground state is in some doubt; see the notes after the results.", "values": {"sites": {"Ti1": {"Vzz_1e21_V_per_m2": 0.63, "asymmetry": 0.11, "isotope": "49Ti", "quadrupole_coupling_size_MHz": 3.79, "highest_NQR_line_MHz": 0.81}, "Ti2": {"Vzz_1e21_V_per_m2": 0.58, "asymmetry": 0.14, "isotope": "49Ti", "quadrupole_coupling_size_MHz": 3.44, "highest_NQR_line_MHz": 0.735}, "Mn1": {"Vzz_1e21_V_per_m2": -3.14, "asymmetry": 0.26, "Vzz_axis": "at right angles to c", "isotope": "55Mn", "quadrupole_coupling_size_MHz": 25.0, "highest_NQR_line_MHz": 7.41}, "Mn2": {"Vzz_1e21_V_per_m2": -2.42, "asymmetry": 0.49, "Vzz_axis": "at right angles to c", "isotope": "55Mn", "quadrupole_coupling_size_MHz": 19.3, "highest_NQR_line_MHz": 5.55}, "Mn3": {"Vzz_1e21_V_per_m2": 3.88, "asymmetry": 0.5, "Vzz_axis": "at right angles to c", "isotope": "55Mn", "quadrupole_coupling_size_MHz": 31.0, "highest_NQR_line_MHz": 8.9}, "Mn4": {"Vzz_1e21_V_per_m2": -2.82, "asymmetry": 0.34, "Vzz_axis": "at right angles to c", "isotope": "55Mn", "quadrupole_coupling_size_MHz": 22.5, "highest_NQR_line_MHz": 6.6}, "P1": {"Vzz_1e21_V_per_m2": 3.55, "asymmetry": 0.76}, "P2": {"Vzz_1e21_V_per_m2": -2.31, "asymmetry": 0.55}, "P3": {"Vzz_1e21_V_per_m2": 2.74, "asymmetry": 0.25}}}, "structure": {"cell": {"a": 9.387, "c": 3.443}, "sites": [["Ti", "1a", 0, 0, 0], ["Ti", "1d", "1/3", "2/3", 0.5], ["Mn", "3j", 0.0997, 0.3837, 0], ["Mn", "3j", 0.3879, 0.2209, 0], ["Mn", "3k", 0.0557, 0.7687, 0.5], ["Mn", "3k", 0.5265, 0.0974, 0.5], ["P", "1e", "2/3", "1/3", 0], ["P", "3j", 0.0928, 0.6219, 0], ["P", "3k", 0.2377, 0.0439, 0.5]], "relaxed_in": "r²SCAN", "starting_structure": "a guess, made by putting other elements into another crystal's structure, and relaxing or resizing it with learned potentials"}, "ground_state": {"method": "r²SCAN", "program": "dft", "energy_above_hull_meV_per_atom": 44, "magnetic_order": "antiferromagnetic"}, "notes_on_the_results": {"notes": ["By Löwdin's projections, Mn1's d orbitals hold 5.98 electrons, and dxy + dx²−y² − (dxz + dyz)/2 − dz² is −0.07, with z along the axis of Vzz; Mn3's d orbitals hold 5.98 electrons, and dxy + dx²−y² − (dxz + dyz)/2 − dz² is +0.14, with z along the axis of Vzz; Mn4's d orbitals hold 5.78 electrons, and dxy + dx²−y² − (dxz + dyz)/2 − dz² is −0.10, with z along the axis of Vzz. These counts move charge from anions to cations, so they compare only between sites with like neighbours, and to about 0.03 electron. A positive imbalance makes Vzz more positive, but uneven p orbitals, which aren't counted, often outweigh it.", "At Ti1, Ti2, P1, P2 and P3, a coarser mesh of k-points may change the gradient by up to a quarter, or by 0.04 × 10²¹ V/m² where it is small.", "The gradients are those of the magnetic state, whose order, uneven filling of the orbitals or slight distortion can give a site a gradient or an asymmetry that the structure's symmetry forbids. Where it makes a site's atoms differ, the largest is given. Vzz runs from −3.14 to −2.08 at Mn1, from −2.42 to −1.42 at Mn2, from −2.96 to +3.88 at Mn3, from −2.82 to +2.47 at Mn4, from −2.31 to −2.01 at P2 and from +2.13 to +2.74 at P3. An NQR line leaves out the hyperfine field of that order, which would split it.", "The remaining notes are on the crystal's structure and ground state.", "A non-collinear magnetic order, of which none was calculated, is likely to be lower.", "In its magnetic order, a distortion strains the crystal by up to 0.5% and shifts atoms by up to 0.08 Å, which is averaged out in the structure that is given."]}, "run_times": {"this_property": ["r²SCAN single point with electric field gradients, 2 runs (42 atoms, spin-polarised): 2.9 min (108 k-points) and 7.3 min (192 k-points) on 16 vCPUs (AMD EPYC).", "r²SCAN single point (42 atoms, 270 k-points, spin-polarised): 12 min on 16 vCPUs (AMD EPYC).", "Together these used 5.9 vCPU-hours."]}}